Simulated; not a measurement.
{"formula": "C8H12ClN3O3S", "space_group": "P2_1", "property": "band gap", "method": {"name": "HSE06, without phonons or spin–orbit coupling, but for the values that name the coupling", "program": "dft", "known_error": "In our tests on crystals of molecules or rare-gas atoms, HSE06's gap was 2 to 4.6 eV narrower than our G₀W₀'s and 3.8 narrower than one measured band gap, though 0.3 above one edge of absorption."}, "notes": ["Coordinates of k are in the reciprocal axes of the conventional cell."], "values": {"band_gap_eV": 4.07, "gap_type": "indirect, but nearly direct", "valence_top_at": "Γ", "conduction_bottom_at": "zone-boundary point k = (0.5, 0, −0.5)", "least_direct_gap_eV": 4.09, "least_direct_gap_at": "zone-boundary point k = (0.5, 0, −0.5)", "band_gap_with_spin_orbit_eV": 4.07}, "structure": {"cell": {"a": 5.75, "b": 16.304, "c": 6.215, "beta": 114.63}, "sites": [["C", "2a", 0.0018, 0, 0.0404], ["C", "2a", 0.0436, 0.098, 0.7761], ["C", "2a", 0.1053, 0.5433, 0.1756], ["C", "2a", 0.1254, 0.2515, 0.3178], ["C", "2a", 0.3922, 0.237, 0.5099], ["C", "2a", 0.4062, 0.0706, 0.1437], ["C", "2a", 0.3857, 0.2588, 0.9132], ["C", "2a", 0.4471, 0.1714, 0.8702], ["H", "2a", 0.0259, 0.6334, 0.3859], ["H", "2a", 0.0501, 0.4213, 0.7303], ["H", "2a", 0.0781, 0.1996, 0.1938], ["H", "2a", 0.1237, 0.8119, 0.604], ["H", "2a", 0.126, 0.3074, 0.2204], ["H", "2a", 0.1797, 0.2667, 0.8548], ["H", "2a", 0.3002, 0.5324, 0.2996], ["H", "2a", 0.3109, 0.4335, 1.0091], ["H", "2a", 0.3222, 0.9884, 0.3526], ["H", "2a", 0.3539, 0.6564, 0.0174], ["H", "2a", 0.5099, 0.7764, 0.9025], ["H", "2a", 0.5328, 0.232, 0.4345], ["O", "2a", 0.0595, 0.7556, 0.5884], ["O", "2a", 0.3937, 0.1617, 0.6286], ["O", "2a", 0.373, 0.5815, 0.7171], ["N", "2a", 0.1245, 0.4443, 0.8974], ["N", "2a", 0.2468, 0.0172, 0.1902], ["N", "2a", 0.2918, 0.1111, 0.928], ["S", "2a", 0.4972, 0.818, 0.2653], ["Cl", "2a", 0.3188, 0.9229, 0.6638]], "relaxed_in": "r²SCAN+rVV10", "starting_structure": "a measured one from the Crystallography Open Database"}, "ground_state": {"method": "r²SCAN+rVV10", "program": "dft", "energy_above_hull_meV_per_atom": 207, "band_gap_eV": 3.12, "magnetic_order": "none"}, "notes_on_the_results": {"notes": ["Spin–orbit coupling doesn't change the gap in r²SCAN on this structure, and so is taken not to change HSE06's.", "The remaining notes are on the crystal's structure and ground state.", "Its volume ends 7% smaller than in the measured structure from which it began. The calculation leaves out thermal and zero-point expansion."]}, "run_times": {"this_property": ["HSE06 single point with band energies (56 atoms, 12 k-points, bands at 7 k-points): 43 s on 16 vCPUs (AMD EPYC).", "r²SCAN single point, 2 runs (56 atoms): 12 s (20 k-points) and 25 s (84 k-points) on 16 vCPUs (AMD EPYC).", "r²SCAN single point with band energies, 3 runs (56 atoms, 20 k-points): from 20 s (bands at 20 k-points) to 30 s (bands at 57 k-points) on 16 vCPUs (AMD EPYC), summing to 77 s.", "r²SCAN+SOC single point with band energies (56 atoms, 20 k-points, with a search for the band edges over many further k-points): 2.1 min on 16 vCPUs (AMD EPYC).", "Together these used 76 vCPU-minutes.", "Of these, the runs added for a study of the band edges with spin–orbit coupling (methods run: r²SCAN, r²SCAN+SOC) used 65 vCPU-minutes.", "A calculation may also rest on runs that weren't added for it."]}}